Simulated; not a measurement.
{"formula": "C13H13NO2", "space_group": "P2_1", "property": "relaxed structure and formation energy", "method": {"name": "r²SCAN+rVV10", "program": "dft", "known_error": "On molecular and organic crystals with hydrogen in our tests, none with a Hubbard U, it put 14 formation energies 0.1 eV per atom below their measured enthalpies, and made volumes 5% too small, on average. Its competing phases and elements may have used any of our builds. Put on one zero, their energies agreed within 0.13 meV per atom in nine of ten, but about one magnetic run in fifty ended in another state."}, "notes": ["The hull is built from a list of measured and predicted phases of these elements, in the same method. Most of those were relaxed by a learned potential and then loosely by DFT, which in a few left the potential's cell as it was.", "The formation energy leaves out zero-point energy, which matters with so much hydrogen, and in our tests those of compounds rich in N–H bonds lay 0.06 to 0.19 eV per atom below their measured enthalpies.", "The cohesive energy is relative to free atoms, and not to free molecules.", "An organic compound can lie far above the hull and still keep, since its bonds change only over high barriers.", "The groups are judged by their atoms' distances, and leave out bonds to metals.", "A label such as C1 counts that element's sites, in the structure's order.", "The formation energy is relative to graphite, H₂ molecules, O₂ molecules and N₂ molecules.", "Our list of phases has no other structure of this formula, so none was compared.", "In a crystal of molecules, the gap in r²SCAN+rVV10 was typically 35 to 45% narrower than by G₀W₀ in our tests."], "structure": {"cell": {"a": 7.421, "b": 5.331, "c": 13.359, "beta": 94.79}, "sites": [["C", "2a", 0.009, 0, 0.106], ["C", "2a", 0.0164, 0.2946, 0.833], ["C", "2a", 0.1236, 0.6268, 0.1912], ["C", "2a", 0.1277, 0.4481, 0.6385], ["C", "2a", 0.154, 0.4523, 0.537], ["C", "2a", 0.1768, 0.0389, 0.0697], ["C", "2a", 0.2023, 0.2542, 0.6985], ["C", "2a", 0.2532, 0.2627, 0.4948], ["C", "2a", 0.2908, 0.6659, 0.1547], ["C", "2a", 0.3021, 0.0669, 0.6571], ["C", "2a", 0.3208, 0.8747, 0.0946], ["C", "2a", 0.3286, 0.0701, 0.5551], ["C", "2a", 0.3537, 0.0774, 0.3479], ["H", "2a", 0.0498, 0.595, 0.6708], ["H", "2a", 0.1008, 0.6308, 0.9128], ["H", "2a", 0.1019, 0.4676, 0.2392], ["H", "2a", 0.0968, 0.6008, 0.4889], ["H", "2a", 0.1977, 0.2023, 0.0239], ["H", "2a", 0.2859, 0.8997, 0.361], ["H", "2a", 0.3573, 0.9161, 0.7047], ["H", "2a", 0.3413, 0.1175, 0.2678], ["H", "2a", 0.4006, 0.5352, 0.1734], ["H", "2a", 0.4051, 0.9211, 0.5238], ["H", "2a", 0.4046, 0.3561, 0.8953], ["H", "2a", 0.4964, 0.0624, 0.3754], ["H", "2a", 0.5058, 0.0901, 0.0306], ["O", "2a", 0.1876, 0.2486, 0.8013], ["O", "2a", 0.2676, 0.2806, 0.3942], ["N", "2a", 0.4888, 0.9137, 0.0578]], "relaxed_in": "r²SCAN+rVV10", "before_relaxation": {"source": "a measured one from the Crystallography Open Database", "space_group": "P2_1", "cell": {"a": 7.573, "b": 5.45, "c": 13.417, "beta": 94.08}, "sites": [["C", "2a", 0.0127, 0, 0.1049], ["C", "2a", 0.017, 0.3059, 0.8328], ["C", "2a", 0.116, 0.6394, 0.1934], ["C", "2a", 0.1288, 0.4582, 0.6364], ["C", "2a", 0.154, 0.4574, 0.5358], ["C", "2a", 0.1782, 0.0306, 0.069], ["C", "2a", 0.202, 0.272, 0.6971], ["C", "2a", 0.2527, 0.2722, 0.4946], ["C", "2a", 0.2808, 0.6704, 0.1573], ["C", "2a", 0.3002, 0.0901, 0.6569], ["C", "2a", 0.3155, 0.8678, 0.0954], ["C", "2a", 0.3273, 0.0883, 0.5556], ["C", "2a", 0.3553, 0.089, 0.3479], ["H", "2a", 0.0604, 0.5818, 0.6662], ["H", "2a", 0.0793, 0.6078, 0.9119], ["H", "2a", 0.088, 0.5058, 0.2376], ["H", "2a", 0.1048, 0.5818, 0.4927], ["H", "2a", 0.203, 0.1678, 0.027], ["H", "2a", 0.291, 0.9318, 0.3601], ["H", "2a", 0.345, 0.9618, 0.6994], ["H", "2a", 0.352, 0.1168, 0.2758], ["H", "2a", 0.3759, 0.5568, 0.1742], ["H", "2a", 0.3925, 0.9558, 0.5261], ["H", "2a", 0.43, 0.3538, 0.9007], ["H", "2a", 0.482, 0.0718, 0.3717], ["H", "2a", 0.5, 0.0608, 0.0321], ["O", "2a", 0.1878, 0.2711, 0.8004], ["O", "2a", 0.2691, 0.2877, 0.3938], ["N", "2a", 0.4825, 0.8974, 0.058]]}}, "values": {"formation_energy_eV_per_atom": -0.135, "energy_above_hull_meV_per_atom": 205, "cohesive_energy_eV_per_atom": 5.0, "band_gap_eV": 2.9, "gap_is_direct": false, "least_direct_gap_eV": 3.0, "density_g_per_cm3": 1.36, "volume_Å3_per_atom": 9.08, "magnetic_order": "none", "covalent_groups_of_non_metals_per_formula_unit": {"C13H13NO2": 1}, "dimensions_of_bonding": 0, "is_polar": true, "nearest_neighbours_Å": {"H–N": 1.01, "C–H": 1.08, "C–O": 1.36, "C–N": 1.39}, "neighbours": {"C1, C3, C4, C5, C6, C9, C10 and C12": "1 H at 1.08 to 1.09 Å and 2 C at 1.38 to 1.40 Å (C–C–C 120 to 121°)", "C2, C7 and C8": "2 C at 1.38 to 1.40 Å and 1 O at 1.36 to 1.39 Å", "C11": "1 N at 1.39 Å and 2 C at 1.40 Å", "C13": "3 H at 1.09 Å and 1 O at 1.42 Å", "H1, H2, H3, H4, H5, H6, H7, H8, H9, H10 and H12": "1 C at 1.08 to 1.09 Å", "H11": "1 N at 1.01 Å, facing 1 O at 2.04 Å (N–H···O 179°)", "H13": "1 N at 1.02 Å, facing 1 N at 2.09 Å (N–H···N 166°)", "O1 and O2": "2 C at 1.36 to 1.42 Å (117° apart)", "N": "2 H at 1.01 and 1.02 Å (113° apart) and 1 C at 1.39 Å"}, "lowest_mixture_of_other_formulas": [{"formula": "C", "share_of_atoms": 0.397}, {"formula": "CH4", "space_group": "I-43m", "share_of_atoms": 0.259, "formation_energy_eV_per_atom": -0.258, "structure_is_from": "the Materials Project"}, {"formula": "NH3·H2O", "space_group": "Pbca", "share_of_atoms": 0.241, "formation_energy_eV_per_atom": -0.675}, {"formula": "H2O", "space_group": "R-3", "share_of_atoms": 0.103, "formation_energy_eV_per_atom": -1.067, "structure_is_from": "the Materials Project"}], "energy_above_that_mixture_meV_per_atom": 205}, "measured": ["Measured at 120 K: a = 7.573 Å, b = 5.450 Å, c = 13.417 Å and β = 94.08° (Chemical Communications, 2005; COD 7100474). The relaxed volume is 4.7% smaller. In the measured cell, the relaxed fractional coordinates put every atom but H within 0.14 Å of its measured place, and every H within 0.24 Å. A measured place of H is often rough, above all where it was found with X-rays, which hardly see H and put it too near the atom that it is bonded to."], "notes_on_the_results": {"notes": ["DFT reaches this structure both by itself and after a learned potential has taken the relaxation's first steps. No distortion of lower symmetry was looked for, except any that an order of spins or orbitals brings, so the crystal may be unstable against one.", "The strongest bonds, judged by their lengths, form separate C₁₃H₁₃O₂N groups, and the shortest contact between those is H–O at 2.04 Å. Between atoms other than H it is O–N at 3.06 Å.", "No moments survive from a start with parallel spins.", "The band gap is indirect, from Γ to the zone-boundary point k = (0.5, 0, 0). The least direct gap lies at a point near k = (0.14, 0, −0.12). Here k is in the reciprocal axes of the conventional cell."]}, "run_times": {"relaxation_and_ground_state": ["The learned potential PET-MAD, first guess at the structure, which DFT may not use (58 atoms): 44 s on 4 vCPUs (AMD EPYC).", "r²SCAN+rVV10 single point, 2 runs (58 atoms, 18 k-points, spin-polarised): 15 to 17 s each on 16 vCPUs (AMD EPYC).", "r²SCAN+rVV10 relaxation, 4 runs (58 atoms): from 17 s (12 k-points, 6 steps) to 39 s (80 k-points, 2 steps) on 16 vCPUs, summing to 1.9 min.", "r²SCAN+rVV10 single point with band energies, 3 runs (58 atoms, 18 k-points): from 14 s (bands at 10 k-points) to 25 s (bands at 56 k-points) on 16 vCPUs (AMD EPYC), summing to 56 s.", "Together these used 56 vCPU-minutes."]}}